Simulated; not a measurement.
{"defect": "a vacancy of N", "place": "in the electrode's outer plane at interface 1", "stack": "monoclinic ZrO₂(010) between TiN(001) electrodes", "series": ["The electrode's outermost N site at interface 1, in a stack of monoclinic ZrO₂(010) between TiN(001) electrodes, by what takes it", "A vacancy of N, in a stack of monoclinic ZrO₂(010) between TiN(001) electrodes, by its depth"], "model": "The clean cell has 288 atoms and an area of 108 Å², with sides of 10.7 and 10.8 Å. It repeats the electrode and the oxide with no vacuum, so it's a shorted capacitor with two interfaces, whose outer planes of metal are 21.6 Å apart. The electrode is 5 atomic planes of rock-salt TiN(001). It's strained by +3.3% and −2.3% in the plane, to fit the oxide, which has r²SCAN's lattice. The oxide has its exact formula, with no further oxygen for the electrode. From interface 1 to 2, its planes of 8 cations have 12, 12, 16, 16, 16, 16, 13 and 11 O atoms before, between and after them. The electrode has drawn O outwards, so that the oxide's outer layers are rebuilt and have O vacancies of their own. The learned potential PET-MAD annealed its faces from 2200 K, with springs that kept the electrode whole and the layers from mixing. r²SCAN took the lowest of 3 such stacks, tried 14 local disturbances on it (none of the last round lowered it by over 0.06 eV), and relaxed its atoms and period. It is one model, and a real interface has many structures. This stack's scavenging energies on an inner site of N are for the electrode's middle plane. ", "method": "Plane-wave PAW DFT, with waves that fade out about a cutoff of 510 eV and end at 561, a shifted 2×2×1 k-mesh and 0.2 eV of Gaussian smearing, extrapolated to none. The meta-GGA r²SCAN relaxed all the atoms. The screened hybrid HSE06, the meta-GGA LAK and the GGA PBEsol are single points on its structures. Each functional's last run had a search for lower electronic states, and a free spin unless a note says otherwise. A hybrid gives the oxide the widest gap of these, and is the least suited to the metal. The learned potential PET-MAD relaxed 16 starts at this site. r²SCAN relaxed 2 of the resulting forms. Before r²SCAN's lowest form was chosen, another learned potential relaxed 64 distortions of the best so far, which gave no new form to try. The lattice is the clean stack's. Every formation energy includes r²SCAN's step to a 4×4×1 mesh, which is +0.04 eV. The oxide's band edges are its bulk's in the same functional, lined up by the potential at its inner atoms. The cell is neutral, so any charge on the defect comes from the electrodes, whose Fermi level sets it. Every value is for this cell's 9.2 × 10¹³ defects per cm², with no correction to a lone defect. Inside the oxide that density favours smaller charges, lowers a positive defect's levels and raises a negative one's. No value has vibrations or temperature.", "known_errors": "Against 10 measured barriers for electrons, in stacks with stoichiometric interfaces, HSE06 was 1.34 eV off on average (42% of their size), mostly too low. That failed our check, as it did no better between like cases than predicting no change. Against 8 measured barriers for electrons, in stacks with oxidised interfaces, HSE06 was 0.80 eV off on average (25% of their size), mostly too low. That failed our check, as it did no better between like cases than predicting no change. A defect's shift of the barrier had the measured sign in 9 of 9 cases in HSE06, as a median over sites, though 7 of those medians were under 0.1 eV. No formation energy or size of a shift was checked. Where this model's barriers differ from a real gate's, a defect inside the oxide can take another charge there, and its energy differs by about its charge times that. In r²SCAN, doubling the cell's area (at one k-point) lowered the formation energies of charged defects inside the oxide by 0.07 to 0.21 eV in HfO₂ (four cases, averaging 3.5% of their mean size) and by 0.4 to 0.5 eV in SiO₂ (three, 23%). It moved two in amorphous Al₂O₃ by −0.1 and +0.7 eV, the second of which had rebuilt the small cell's glass, and two at an interface by up to 0.06 eV. A harder search, from other random starts, agreed within 0.02 eV in 22 of 23 sampled cases, and lowered one O vacancy in a glass by 1.4 eV (23%). Both used only PET-MAD. Further starts from another learned potential lowered 5 of 50 cases by over 0.1 eV, by a median of 0.4 eV (19%) and up to 4.8, and the method says whether this case had those. No search annealed, so a lower form can still be missed, above all in a glass.", "notes": ["In LAK, r²SCAN and PBEsol the oxide's inner atoms hold a little charge at the Fermi level, in the tails of the electrode's states or in states of their own."], "conventions": "A formation energy exchanges atoms with N₂ molecules. Edges and peaks count from the Fermi level, and the near atoms' places from the defect, with z rising through the oxide from interface 1 to 2. The barrier runs from the Fermi level to the oxide's conduction edge. The bands' shift fades towards a far electrode because the two are shorted. The barrier's shift follows that of the bands back to the nearer interface, and a positive one raises the electrode's effective work function.", "the_site_in_the_clean_stack_in_r²SCAN": [{"atom": "N116", "bonds_angstrom": ["Ti 2.07", "Ti 2.11", "Ti 2.11", "Ti 2.13", "Ti 2.16"], "bader_charge": -1.74}], "formation_energy_eV": {"HSE06": 2.57, "LAK": 2.89, "r²SCAN": 2.91, "PBEsol": 2.6}, "electron_barrier_of_the_clean_interface_eV": {"HSE06": 0.57, "LAK": 0.39, "r²SCAN": 0.38, "PBEsol": 0.32}, "shift_of_that_barrier_eV": {"HSE06": -0.09, "LAK": -0.06, "r²SCAN": -0.07, "PBEsol": -0.05}, "agreement_of_the_functionals": {"formation_energy": "the same sign in all, with a spread of 0.34 eV, or 12% of its mean size", "shift_of_the_barrier": "the same sign in all, with a spread of 0.04 eV, or 59% of its mean size"}, "relaxed_structure": {"r²SCAN": {"bonds_angstrom": {"Ti118": {"N102": 2.05, "N88": 2.06, "N106": 2.06, "O126": 2.09, "N107": 2.18}, "Ti95": {"N68": 2.08, "N82": 2.11, "N89": 2.11, "N83": 2.14, "N88": 2.14}, "Ti119": {"N108": 2.01, "N89": 2.08, "N107": 2.12, "N117": 2.13, "O137": 2.24}, "Ti114": {"O138": 1.94, "N109": 1.98, "N102": 2.11, "N82": 2.11, "N97": 2.16}, "Ti115": {"N98": 1.98, "N97": 2.04, "O122": 2.05, "N83": 2.07, "N117": 2.15}}, "distances_across_the_vacancy_angstrom": {"Ti114–Ti115": {"now": 3.08, "clean": 2.9}, "Ti118–Ti95": {"now": 3.09, "clean": 2.93}, "Ti118–Ti119": {"now": 3.13, "clean": 2.96}, "Ti95–Ti119": {"now": 3.11, "clean": 2.98}, "Ti95–Ti115": {"now": 3.13, "clean": 2.98}, "Ti118–Ti114": {"now": 3.21, "clean": 2.98}}, "largest_move_of_a_host_atom_angstrom": {"within 5 Å": 0.18, "beyond": 0.06}, "near_atoms_angstrom": {"Ti95": [0.0, -0.04, -2.13], "Ti118": [0.39, 2.18, -0.03], "Ti114": [2.19, -0.47, 0.02], "Ti119": [-2.2, 0.43, 0.01], "Ti115": [-0.27, -2.33, -0.02], "O138": [1.84, -0.55, 1.93], "N102": [2.36, 1.62, -0.02], "N117": [-2.32, -1.69, 0.17], "N89": [-2.07, 0.38, -2.06], "N88": [0.31, 2.08, -2.08], "N82": [2.06, -0.47, -2.09], "O122": [-0.25, -2.18, 2.02], "N83": [-0.31, -2.16, -2.08], "O126": [0.3, 2.2, 2.06], "N107": [-1.76, 2.49, 0.18], "N97": [1.75, -2.59, 0.11], "O137": [-2.29, 0.43, 2.25], "N68": [0.0, -0.04, -4.21], "N109": [4.12, -0.89, -0.01], "N108": [-4.18, 0.79, 0.06], "N106": [0.65, 4.23, 0.08], "N98": [-0.61, -4.28, -0.06]}}}, "electrons": {"HSE06": {"oxide_edges_nearest_the_defect_in_the_clean_stack_eV": {"valence": -4.64, "conduction": 0.57}, "bader_charges": {"Ti118": 1.67, "Ti95": 1.5, "Ti119": 1.67, "Ti114": 1.83, "Ti115": 1.79}, "their_changes_from_the_clean_stack": {"Ti118": -0.27, "Ti95": -0.37, "Ti119": -0.22, "Ti114": -0.17, "Ti115": -0.16}, "spin_on_the_near_atoms_muB": 0.02, "shift_of_the_oxide's_bands_eV_by_distance_from_that_interface": {"5 Å": -0.06, "8 Å": -0.06, "11 Å": -0.04, "14 Å": -0.02, "17 Å": -0.01}}, "LAK": {"oxide_edges_nearest_the_defect_in_the_clean_stack_eV": {"valence": -3.9, "conduction": 0.39}, "bader_charges": {"Ti118": 1.69, "Ti95": 1.45, "Ti119": 1.7, "Ti114": 1.85, "Ti115": 1.81}, "their_changes_from_the_clean_stack": {"Ti118": -0.27, "Ti95": -0.44, "Ti119": -0.21, "Ti114": -0.16, "Ti115": -0.15}, "spin_on_the_near_atoms_muB": 0.0, "shift_of_the_oxide's_bands_eV_by_distance_from_that_interface": {"5 Å": -0.04, "8 Å": -0.04, "11 Å": -0.03, "14 Å": -0.01, "17 Å": 0.0}}, "r²SCAN": {"oxide_edges_nearest_the_defect_in_the_clean_stack_eV": {"valence": -3.78, "conduction": 0.38}, "bader_charges": {"Ti118": 1.63, "Ti95": 1.45, "Ti119": 1.63, "Ti114": 1.78, "Ti115": 1.74}, "their_changes_from_the_clean_stack": {"Ti118": -0.26, "Ti95": -0.37, "Ti119": -0.22, "Ti114": -0.17, "Ti115": -0.15}, "spin_on_the_near_atoms_muB": 0.0, "shift_of_the_oxide's_bands_eV_by_distance_from_that_interface": {"5 Å": -0.05, "8 Å": -0.04, "11 Å": -0.03, "14 Å": -0.01, "17 Å": -0.01}}, "PBEsol": {"oxide_edges_nearest_the_defect_in_the_clean_stack_eV": {"valence": -3.27, "conduction": 0.32}, "bader_charges": {"Ti118": 1.55, "Ti95": 1.4, "Ti119": 1.54, "Ti114": 1.69, "Ti115": 1.65}, "their_changes_from_the_clean_stack": {"Ti118": -0.24, "Ti95": -0.32, "Ti119": -0.21, "Ti114": -0.16, "Ti115": -0.14}, "spin_on_the_near_atoms_muB": 0.0, "shift_of_the_oxide's_bands_eV_by_distance_from_that_interface": {"5 Å": -0.04, "8 Å": -0.03, "11 Å": -0.02, "14 Å": -0.01, "17 Å": 0.0}}}, "run_times": ["search of the defect's forms with the learned potential PET-MAD (287 atoms): 139 s on 16 vCPUs (Intel Xeon).", "relaxation with r²SCAN, 3 runs (287 to 288 atoms): 156 to 925 s each on 16 vCPUs (AMD EPYC, Intel Xeon).", "single point with r²SCAN, 4 runs (287 to 288 atoms): 542 to 1,011 s each on 32 vCPUs (AMD EPYC, Intel Xeon).", "relaxation with r²SCAN (288 atoms): 339 s on 32 vCPUs (AMD EPYC).", "relaxations with a learned potential, and not DFT (287 atoms): 11 s on one shared H100.", "single point with r²SCAN (287 atoms): 2,977 s on 16 vCPUs (Intel Xeon).", "single point with HSE06, 2 runs (287 to 288 atoms): 260 to 288 s each on one H200.", "single point with LAK (288 atoms): 827 s on 32 vCPUs (AMD EPYC).", "single point with LAK (287 atoms): 2,092 s on 16 vCPUs (Intel Xeon).", "single point with PBEsol (288 atoms): 513 s on 32 vCPUs (AMD EPYC).", "single point with PBEsol (287 atoms): 1,317 s on 16 vCPUs (AMD EPYC)."]}